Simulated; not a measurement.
{"formula": "BaPr2NiO5", "space_group": "Immm", "property": "magnetic ordering temperature, exchange couplings and magnons", "method": {"name": "r²SCAN linear response, with a classical Monte Carlo", "program": "Our DFT code and UppASD 6.0.2", "known_error": "On insulators it came within a fifth of the measured ordering temperature for 10 of 16 in our first test, but within a quarter for only 3 of 11 in a second, where it gave 0.5 to 5 times the measured one."}, "notes": ["The spins are turned slightly, with all the electrons free to relax, and the energy is mapped on E = −Σ J e·e over pairs of unit vectors, so a positive J favours parallel spins.", "The response is on a k-mesh of 64 points, with 192 empty bands and a smearing of 0.05 eV.", "The response leaves out the U with which the crystal was relaxed.", "The Curie–Weiss temperature is much rougher than an ordering temperature, and can have the wrong sign where couplings compete.", "A coupling's neighbours are the number of such pairs that an atom of its first site has, on average.", "With the same couplings, quantum spins S would have mean-field and Curie–Weiss temperatures (S + 1)/S times as large as these classical ones.", "For Cr, Mn, Fe and Ni, r²SCAN's couplings are about 1.1 to 1.7 times too strong (judging by Alaei et al., arXiv:2504.15764). Classical spins order too low, which partly hides that in the temperature.", "The remaining notes are on the crystal's structure and ground state.", "Pr is calculated as trivalent, with its 4f electrons held in the core, so their moment and levels are left out. Its PAW file is pslibrary's, regenerated with an added f projector that was set by agreement with VASP.", "In our tests on oxides of divalent Mn or Ni, the gap in r²SCAN with a U was mostly too narrow, by up to 1.8 eV.", "r²SCAN+U can choose the wrong magnetic order, or give one to a crystal that really has none."], "caution": "Some of these results are doubtful; see the notes after them.", "values": {"neel_temperature_without_4f_moments_K": null, "mean_field_temperature_without_4f_moments_K": 249, "curie_weiss_temperature_without_4f_moments_K": -234, "model_keeps_the_order": true, "magnon_bandwidth_meV": 70, "fastest_magnon_speed_km_per_s": 41, "mean_spins_with_what_they_induce_μB": {"Ni": 1.91}, "chief_couplings": [{"pair": "Ni–Ni", "distance_Å": 3.85, "neighbours": 2, "spins": "opposed", "J_meV": -31.0}, {"pair": "Ni–Ni", "distance_Å": 6.9, "neighbours": 8, "spins": "half opposed", "J_meV": -0.06}, {"pair": "Ni–Ni", "distance_Å": 7.71, "neighbours": 2, "spins": "parallel", "J_meV": 1.1}]}, "structure": {"cell": {"a": 3.854, "b": 5.985, "c": 11.832}, "sites": [["Ba", "2a", 0, 0, 0], ["Pr", "4j", 0.5, 0, 0.2976], ["Ni", "2c", 0.5, 0.5, 0], ["O", "2d", 0.5, 0, 0.5], ["O", "8l", 0, 0.2418, 0.3571]], "relaxed_in": "r²SCAN+U (U = 2.4 eV on Ni)", "starting_structure": "a measured one from the Crystallography Open Database"}, "ground_state": {"method": "r²SCAN+U", "program": "our DFT code", "energy_above_hull_meV_per_atom": 0, "magnetic_order_without_4f_moments": "antiferromagnetic"}, "notes_on_the_results": {"notes": ["In this calculation it is an insulator. The 4f spins of Pr are left out, since those electrons are held in the core. So these results are for the other spins alone. In the real crystal the 4f spins couple to those, which can change the order, its temperature and its magnons, most where the other spins' own couplings are weak.", "All of one atom's couplings add up to: Ni +64.3 meV. In such a sum each counts as positive where it favours this order. The model fades them out between 7 and 14 Å, and each sum is of the faded ones, though the chief couplings are given whole. In the model, parallel spins lie 62 meV per spin above this order, with the structure held.", "This order isn't quite stable in the model, but cooling it in UppASD finds nothing that is lower by a thousandth of its energy.", "In a classical Monte Carlo (UppASD) it orders at 16 K, against 249 K in mean field. Its couplings of over a twentieth of the strongest join the spins only into chains. The Monte Carlo's figure then rests on what little holds the order together, and on the shape of the sample that was simulated, so it isn't given as a value. Whether and where the real crystal orders would also depend on quantum fluctuations and on the anisotropy, which is left out.", "The magnons are from linear spin-wave theory without anisotropy. The long waves' speed in the slowest direction couldn't be settled."]}, "run_times": {"this_property": ["Our DFT code, r²SCAN single point (18 atoms, 63 k-points, spin-polarised, light settings): 8 s on 16 vCPUs (AMD EPYC).", "Our DFT code, r²SCAN single point with exchange couplings (18 atoms, 64 k-points, spin-polarised): 2.3 min on 16 vCPUs (AMD EPYC).", "UppASD, classical Heisenberg Monte Carlo temperature scan with the model's ground state and spin waves (2 spins and 84 couplings per cell, supercells of some thousands of spins): 26 s on 16 vCPUs (AMD EPYC).", "Together these used 46 vCPU-minutes."]}}